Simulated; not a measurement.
{"formula": "La6Al7", "space_group": "R-3m", "property": "electric field gradients and quadrupole couplings", "method": {"name": "r²SCAN", "program": "dft", "known_error": "In our tests on 74 crystals, none a known magnet or with a U, 83 quadrupole couplings lay typically 10% from the measured ones, but small ones can be far off, and in four salts with nearly degenerate d orbitals Fe's Mössbauer splittings were mostly 1.6 to 3 times too large."}, "notes": ["The gradients are for atoms at rest. Vzz is the tensor's principal value of largest size. A coupling is the size of eQVzz/h, for the isotope's tabulated quadrupole moment Q (Stone, IAEA, INDC(NDS)-0833, 2021). A site's number counts its element's sites in the structure's order.", "The gradients are those of the magnetic state, whose order, uneven filling of the orbitals or slight distortion can give a site a gradient or an asymmetry that the structure's symmetry forbids. Where it makes a site's atoms differ, the largest is given. An NQR line leaves out the hyperfine field of that order, which would split it."], "caution": "Some of these results are doubtful; see the notes after them.", "values": {"sites": {"La1": {"Vzz_1e21_V_per_m2": -16.8, "asymmetry": 0.0, "isotope": "139La", "quadrupole_coupling_size_MHz": 83.8, "highest_NQR_line_MHz": 18.0}, "La2": {"Vzz_1e21_V_per_m2": 12.5, "asymmetry": 0.0, "isotope": "139La", "quadrupole_coupling_size_MHz": 62.4, "highest_NQR_line_MHz": 13.4}, "La3": {"Vzz_1e21_V_per_m2": 21.0, "asymmetry": 0.0, "isotope": "139La", "quadrupole_coupling_size_MHz": 105, "highest_NQR_line_MHz": 22.4}, "Al1": {"Vzz_1e21_V_per_m2": 0.68, "asymmetry": 0.0, "Vzz_axis": "along c", "isotope": "27Al", "quadrupole_coupling_size_MHz": 2.41, "highest_NQR_line_MHz": 0.723}, "Al2": {"Vzz_1e21_V_per_m2": 1.8, "asymmetry": 0.12, "Vzz_axis": "at 43° to its shortest bond (to Al)", "isotope": "27Al", "quadrupole_coupling_size_MHz": 6.36, "highest_NQR_line_MHz": 1.9}}}, "structure": {"cell": {"a": 5.861, "c": 33.089}, "sites": [["La", "6c", 0, 0, 0.1646], ["La", "6c", 0, 0, 0.3537], ["La", "6c", 0, 0, 0.4467], ["Al", "3a", 0, 0, 0], ["Al", "18h", 0.1643, 0.8357, 0.7363]], "relaxed_in": "r²SCAN", "starting_structure": "a calculated one from the Alexandria database"}, "ground_state": {"method": "r²SCAN", "program": "dft", "energy_above_hull_meV_per_atom": 66, "magnetic_order": "ferromagnetic", "kind_of_order_is_decided_in_this_method": false}, "notes_on_the_results": {"notes": ["By Löwdin's projections, Al1's p orbital along the axis of Vzz holds 0.66 electrons, and the two across it 0.76 each on average; Al2's p orbital along the axis of Vzz holds 0.63 electrons, and the two across it 0.77 each on average. These counts move charge from anions to cations, so they compare only between sites with like neighbours, and to about 0.03 electron. In our tests an imbalance of under 0.2 electron followed the gradient poorly.", "At La1, La2 and La3, a coarser mesh of k-points may change the gradient by up to a quarter, or by 0.04 × 10²¹ V/m² where it is small.", "The remaining notes are on the crystal's structure and ground state.", "The magnetic order is undecided, since the lowest states are too close to rank with confidence. DFT often gives a metal weak moments that the real one lacks, so this one's may not be real."]}, "run_times": {"this_property": ["r²SCAN single point with electric field gradients, 2 runs (13 atoms, spin-polarised): 20 s (722 k-points) and 21 s (338 k-points) on 16 vCPUs (AMD EPYC).", "r²SCAN single point (13 atoms, 338 k-points, spin-polarised): 29 s on 16 vCPUs (AMD EPYC).", "Together these used 19 vCPU-minutes."]}}